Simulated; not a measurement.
{"formula": "Ag2HgGeS4", "space_group": "I-42m", "property": "Seebeck coefficient against doping and temperature", "of": {"carriers": "electrons"}, "method": {"name": "Boltzmann equation at a constant relaxation time, on HSE06's bands with spin–orbit coupling, as our own script fitted them to its levels and r²SCAN's", "program": "The DFT code and BoltzTraP2 26.3.1", "known_error": "In our tests on 16 doped crystals with gaps under 1 eV in r²SCAN, it missed 66 measured coefficients by 20 μV/K in the median, and nine in ten by under 70."}, "notes": ["BoltzTraP2 interpolated the bands from 175 k-points that symmetry leaves distinct, and misses further points near the edges by about 1 meV.", "Each mass is that of one parabolic band with as many electrons and the same conductivity or Seebeck coefficient.", "The values without an axis are for grains of all orientations side by side.", "While one sign of carrier conducts, the coefficient depends on how the relaxation time changes with energy, and not on its length. The second set of values has scattering in proportion to the density of states, which in doped crystals missed measurements by more, nearly always falling short, and sometimes had the wrong sign.", "The highest power factor is sought among the dopings of 10¹⁷ to 10²¹ per cm³ that give the coefficient the carriers' own sign, and leave the Fermi level within 0.5 eV of the gap.", "Doping only moves the Fermi level in the static crystal's bands, which is crude at 10²¹ per cm³. Phonon drag and polarons are left out, and whether the crystal can be so doped or so heated isn't calculated.", "The remaining notes are on the crystal's structure and ground state.", "r²SCAN puts Cu's and Ag's filled d levels too high, so such a compound's gap is typically 0.6 to 1.1 eV too narrow, and can close."], "caution": "Some of these results are doubtful; see the notes after them.", "values": {"net_doping_per_cm3": [1e+18, 1e+19, 1e+20, 1e+21], "seebeck_coefficient_microvolt_per_K": {"300 K": [-260, -98, -27, null], "600 K": [-352, -169, -55, null], "900 K": [-409, -220, -82, null]}, "seebeck_coefficient_with_scattering_by_density_of_states_microvolt_per_K": {"300 K": [-209, -61, -7, null], "600 K": [-294, -117, -17, null], "900 K": [-346, -159, -29, null]}, "seebeck_coefficient_by_axis_microvolt_per_K": {"a": {"300 K": [-260, -98, -27, null], "600 K": [-352, -170, -55, null], "900 K": [-409, -221, -83, null]}, "c": {"300 K": [-260, -98, -27, null], "600 K": [-351, -169, -54, null], "900 K": [-408, -219, -80, null]}}, "conductivity_over_relaxation_time_1e18_per_ohm_m_s": {"300 K": [0.17, 1.6, 11, null], "600 K": [0.15, 1.5, 11, null], "900 K": [0.14, 1.4, 11, null]}, "conductivity_over_relaxation_time_by_axis_1e18_per_ohm_m_s": {"a": {"300 K": [0.18, 1.7, 12, null], "600 K": [0.16, 1.6, 12, null], "900 K": [0.15, 1.4, 11, null]}, "c": {"300 K": [0.14, 1.3, 9.4, null], "600 K": [0.13, 1.3, 9.2, null], "900 K": [0.12, 1.2, 8.9, null]}}, "undoped_seebeck_coefficient_microvolt_per_K": {"900 K": -488}, "undoped_seebeck_coefficient_with_scattering_by_density_of_states_microvolt_per_K": {"900 K": -656}, "undoped_seebeck_coefficient_by_axis_microvolt_per_K": {"a": {"900 K": -491}, "c": {"900 K": -480}}, "undoped_conductivity_over_relaxation_time_1e18_per_ohm_m_s": {"900 K": 0.0042}, "undoped_conductivity_over_relaxation_time_by_axis_1e18_per_ohm_m_s": {"a": {"900 K": 0.0044}, "c": {"900 K": 0.0036}}, "undoped_carriers_of_each_sign_per_cm3": {"900 K": 2.6e+16}, "fermi_level_above_the_conduction_band_bottom_eV": {"300 K": [-0.01, 0.09, 0.39, null], "600 K": [-0.08, 0.07, 0.38, null], "900 K": [-0.17, 0.03, 0.36, null]}, "conductivity_mass_in_electron_masses": {"300 K": [0.17, 0.18, 0.25, null], "600 K": [0.18, 0.19, 0.26, null], "900 K": [0.2, 0.21, 0.27, null]}, "seebeck_mass_in_electron_masses": {"300 K": [0.16, 0.16, 0.2, null], "600 K": [0.17, 0.17, 0.2, null], "900 K": [0.17, 0.18, 0.21, null]}, "highest_power_factor_over_relaxation_time_1e10_W_per_m_K2_s": {"300 K": 1.6, "600 K": 4.3, "900 K": 7.8}, "doping_at_that_power_factor_per_cm3": {"300 K": 5e+18, "600 K": 2e+19, "900 K": 4e+19}, "seebeck_coefficient_at_that_power_factor_microvolt_per_K": {"300 K": -134, "600 K": -134, "900 K": -133}, "gap_of_these_bands_eV": 1.22}, "structure": {"cell": {"a": 5.627, "c": 11.701}, "sites": [["Ag", "4d", 0, 0.5, 0.25], ["Hg", "2a", 0, 0, 0], ["Ge", "2b", 0, 0, 0.5], ["S", "8i", 0.2232, 0.2232, 0.3837]], "relaxed_in": "r²SCAN", "starting_structure": "a calculated one from the Alexandria database"}, "ground_state": {"method": "r²SCAN", "program": "dft", "energy_above_hull_meV_per_atom": 11, "magnetic_order": "none"}, "notes_on_the_results": {"notes": ["The bands are r²SCAN's, corrected by a fit to HSE06's own levels at 38 k-points. Near the edges the fit misses a point that is left out of it by about 4 meV, on average.", "The bands have a gap of 1.22 eV, against a gap of 0.52 eV in r²SCAN with spin–orbit coupling.", "Within 0.3 eV of their bottom, the conduction bands have minima at Γ (one valley).", "The undoped values hang on the gap, and the coefficient above all on the assumption that electrons and holes have the same relaxation time. At 900 K they hold only for a perfect crystal, since a real one's defects can outnumber so few carriers. At 300 and 600 K the gap is too wide for the sums to give them.", "A null Seebeck coefficient at one doping is where the Fermi level would lie over 0.5 eV beyond the gap, which wasn't calculated.", "The remaining notes are on the crystal's structure and ground state.", "The crystal lies 11 meV per atom above another structure of this formula, one from the Materials Project in space group Pc."]}, "run_times": {"this_property": ["r²SCAN+SOC single point with band energies, 5 runs (8 atoms, 5×5×5 k-mesh): from 10 s (bands at 12 k-points) to 27 s (bands at 101 k-points) on 16 vCPUs (AMD EPYC), summing to 74 s.", "r²SCAN+SOC single point with band energies, 2 runs (8 atoms, 5×5×5 k-mesh): 19 s (bands at 6 k-points) and 20 s (bands at 2 k-points) on 4 vCPUs (AMD EPYC).", "Gaussian-process model of a hybrid's correction to the bands, 3 runs: 1 to 2 s each on 4 vCPUs (AMD EPYC), summing to 4 s.", "HSE06+SOC single point with band energies, 2 runs (8 atoms, 3×3×3 k-mesh, light settings): 89 s (bands at 14 k-points) and 1.9 min (bands at 18 k-points) on 16 vCPUs (AMD EPYC).", "BoltzTraP2, band interpolation and Boltzmann transport (8 atoms, 10 bands, 175 irreducible k-points): 8 s on 4 vCPUs (AMD EPYC).", "BoltzTraP2, band interpolation and search for valleys (8 atoms, 10 bands, 175 irreducible k-points): 8 s on 4 vCPUs (AMD EPYC).", "Together these used 77 vCPU-minutes."]}}